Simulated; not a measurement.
{"formula": "TlCaVO4", "space_group": "P2_1/m", "property": "band gap", "method": {"name": "HSE06, without phonons or spin–orbit coupling, but for the values that name the coupling", "program": "dft"}, "notes": ["HSE06's band edges were sought on its k-mesh, at points where the ground state's bands lie at or near their edges, and where its own levels pointed to a narrower gap. So a place that symmetry doesn't fix is usually taken from those bands, and is only rough.", "The change that spin–orbit coupling makes to the gap is from HSE06 made self-consistent with it.", "Coordinates of k are in the reciprocal axes of the conventional cell."], "structure": {"cell": {"a": 5.921, "b": 5.699, "c": 7.321, "beta": 106.13}, "sites": [["Tl", "2e", 0.2199, 0.25, 0.414], ["Ca", "2e", 0.2843, 0.25, 0.9298], ["V", "2e", 0.7561, 0.25, 0.8461], ["O", "2e", 0.9231, 0.25, 0.69], ["O", "2e", 0.9499, 0.25, 0.0662], ["O", "4f", 0.43, 0.5141, 0.1764]], "relaxed_in": "r²SCAN+rVV10", "starting_structure": "a calculated one from the Alexandria database"}, "values": {"band_gap_eV": 4.82, "gap_type": "indirect", "valence_top_at": "near k = (0.5, 0.21, −0.5)", "conduction_bottom_at": "Γ", "least_direct_gap_eV": 5.07, "least_direct_gap_at": "near k = (0.5, 0.21, −0.5)", "band_gap_with_spin_orbit_eV": 4.74, "least_direct_gap_with_spin_orbit_eV": 5.03}, "ground_state": {"method": "r²SCAN+rVV10", "program": "dft", "energy_above_hull_meV_per_atom": 55, "band_gap_eV": 3.81, "band_gap_with_spin_orbit_eV": 3.77, "magnetic_order": "none"}, "notes_on_the_results": {"on_the_method": {"known_error": "In our tests on 35 oxides of early transition metals to which it gave over 4 eV, HSE06's gap was always wider than the measured one, mostly an edge of absorption, by 1.0 eV on average."}}, "run_times": {"this_property": ["HSE06 single point with band energies, 2 runs (14 atoms): 8 s (18 k-points, bands at 2 k-points) and 14 s (24 k-points, bands at 5 k-points) on 16 vCPUs (Intel Xeon).", "HSE06+SOC single point with band energies (14 atoms, 18 k-points, bands at 2 k-points): 74 s on 16 vCPUs (Intel Xeon).", "Together these used 26 vCPU-minutes."]}}